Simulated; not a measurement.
{"formula": "Ta12WO33", "space_group": "C2", "property": "Seebeck coefficient against doping and temperature", "of": {"carriers": "electrons"}, "method": {"name": "Boltzmann equation at a constant relaxation time, on HSE06's bands with spin–orbit coupling, as our own script fitted them to its levels and r²SCAN's", "program": "The DFT code and BoltzTraP2 26.3.1", "known_error": "In our only tests with gaps over 1 eV in r²SCAN, on three oxides and TiCoSb, whose gaps reach 2.2 eV, it fell short of all 14 measured coefficients, typically by a third. Our checks add no k-points between the lines that a note describes, so a value can occasionally be off by several times what they show, above all where many bands cross near an edge, as in a supercell."}, "notes": ["Each mass is that of one parabolic band with as many electrons and the same conductivity or Seebeck coefficient.", "The values without an axis are for grains of all orientations side by side. In so low a symmetry the axes are the conductivity's principal ones, which are found anew at each doping and temperature.", "While one sign of carrier conducts, the coefficient depends on how the relaxation time changes with energy, and not on its length. The second set of values has scattering in proportion to the density of states, which in doped crystals missed measurements by more, nearly always falling short, and sometimes had the wrong sign.", "The highest power factor is sought among the dopings of 10¹⁷ to 10²¹ per cm³ that give the coefficient the carriers' own sign, and leave the Fermi level within 0.5 eV of the gap.", "Doping only moves the Fermi level in the static crystal's bands, which is crude at 10²¹ per cm³. Phonon drag and polarons are left out, and whether the crystal can be so doped or so heated isn't calculated.", "The remaining notes are on the crystal's structure and ground state.", "The gap in r²SCAN is typically 20 to 30% too narrow, by our tests."], "structure": {"cell": {"a": 22.39, "b": 3.821, "c": 17.808, "beta": 123.43}, "sites": [["Ta", "4c", 0.0348, -0.001, 0.2861], ["Ta", "4c", 0.0831, 0.0014, 0.6192], ["Ta", "4c", 0.1306, 0.4962, 0.2325], ["Ta", "4c", 0.1339, 0.0076, 0.9549], ["Ta", "4c", 0.2015, 1, 0.5261], ["Ta", "4c", 0.2473, 0.5043, 0.1374], ["W", "2a", 0, 0.7537, 0], ["O", "2b", 0, 0.0017, 0.5], ["O", "4c", 0.0242, 1, 0.6737], ["O", "4c", 0.0341, 0.4984, 0.0986], ["O", "4c", 0.0492, 0.0017, 0.8442], ["O", "4c", 0.0504, 0.4991, 0.2696], ["O", "4c", 0.0721, 0.0049, 0.0132], ["O", "4c", 0.0899, 0.5013, 0.631], ["O", "4c", 0.1058, 0.9982, 0.2309], ["O", "4c", 0.1224, -0.0005, 0.4029], ["O", "4c", 0.1473, 1.0006, 0.5739], ["O", "4c", 0.1493, 0.5053, 0.9905], ["O", "4c", 0.1751, 0.0027, 0.7498], ["O", "4c", 0.1788, 0.5026, 0.1752], ["O", "4c", 0.197, 0.0043, 0.9183], ["O", "4c", 0.2075, 0.4991, 0.3493], ["O", "4c", 0.2218, 0.4998, 0.5188], ["O", "4c", 0.2233, 0.0045, 0.1014]], "relaxed_in": "r²SCAN", "starting_structure": "a guess, made by putting other elements into another crystal's structure, and relaxing or resizing it with learned potentials"}, "values": {"net_doping_per_cm3": [1e+18, 1e+19, 1e+20, 1e+21], "seebeck_coefficient_microvolt_per_K": {"300 K": [-473, -278, -110, -20], "600 K": [-560, -363, -175, -45], "900 K": [-613, -415, -223, -74]}, "seebeck_coefficient_with_scattering_by_density_of_states_microvolt_per_K": {"300 K": [-414, -221, -66, 38], "600 K": [-505, -308, -125, 30], "900 K": [-556, -359, -166, 2]}, "seebeck_coefficient_by_axis_microvolt_per_K": {"best conducting": {"300 K": [-484, -291, -126, -13], "600 K": [-576, -378, -188, -37], "900 K": [-624, -426, -231, -70]}, "second": {"300 K": [-462, -267, -88, -18], "600 K": [-531, -333, -140, -36], "900 K": [-578, -380, -186, -53]}, "third": {"300 K": [-439, -243, -57, -106], "600 K": [-515, -318, -133, -132], "900 K": [-598, -401, -221, -127]}}, "conductivity_over_relaxation_time_1e18_per_ohm_m_s": {"300 K": [0.036, 0.35, 3.2, 14], "600 K": [0.029, 0.29, 2.6, 13], "900 K": [0.023, 0.23, 2.1, 12]}, "conductivity_over_relaxation_time_by_axis_1e18_per_ohm_m_s": {"best conducting": {"300 K": [0.066, 0.66, 6.4, 35], "600 K": [0.06, 0.6, 5.8, 31], "900 K": [0.05, 0.5, 4.7, 28]}, "second": {"300 K": [0.027, 0.26, 2.1, 4.5], "600 K": [0.019, 0.18, 1.5, 4.4], "900 K": [0.012, 0.12, 1.1, 4.1]}, "third": {"300 K": [0.015, 0.14, 0.92, 2.8], "600 K": [0.0086, 0.083, 0.62, 3.4], "900 K": [0.0058, 0.057, 0.48, 3.4]}}, "fermi_level_above_the_conduction_band_bottom_eV": {"300 K": [-0.08, -0.01, 0.08, 0.31], "600 K": [-0.21, -0.09, 0.04, 0.29], "900 K": [-0.38, -0.2, -0.01, 0.26]}, "conductivity_mass_in_electron_masses": {"300 K": [0.79, 0.8, 0.89, 2.0], "600 K": [0.97, 0.98, 1.1, 2.2], "900 K": [1.2, 1.2, 1.3, 2.4]}, "seebeck_mass_in_electron_masses": {"300 K": [0.85, 0.86, 0.87, 0.65], "600 K": [0.84, 0.84, 0.83, 0.76], "900 K": [0.84, 0.84, 0.84, 0.85]}, "highest_power_factor_over_relaxation_time_1e10_W_per_m_K2_s": {"300 K": 4.1, "600 K": 8.0, "900 K": 11}, "doping_at_that_power_factor_per_cm3": {"300 K": 6e+19, "600 K": 1e+20, "900 K": 2e+20}, "seebeck_coefficient_at_that_power_factor_microvolt_per_K": {"300 K": -145, "600 K": -169, "900 K": -175}, "gap_of_these_bands_eV": 3.74}, "ground_state": {"method": "r²SCAN", "program": "dft", "energy_above_hull_meV_per_atom": 0, "magnetic_order": "none"}, "notes_on_the_results": {"notes": ["The bands are r²SCAN's, corrected by a fit to HSE06's own levels at 36 k-points. Near the edges the fit misses a point that is left out of it by about 2 meV, on average.", "The bands have a gap of 3.74 eV, against a gap of 2.79 eV in r²SCAN with spin–orbit coupling.", "The sums count the calculated bands' states within 1.2 eV of the band edges, with BoltzTraP2's limit on the Fermi function's argument (fd._FD_XMAX) set to 60. For the second set, our script finds the mean squared velocity at each energy in bins of 0.005 meV, on up to eight randomly shifted k-meshes.", "BoltzTraP2 interpolated the bands from 375 k-points that symmetry leaves distinct, and misses further points near the edges by about 2 meV. The crystal's lattice planes lie up to 14.9 Å apart, so each k-point near a band edge was put on a line of 16 across the zone, at right angles to those planes. As a check, the sums were repeated with lines of half as many, and with a Fourier series that is smoother from one line to the next, each time with other random shifts. That changes the given tables of Seebeck coefficients and conductivities by 5% or less, with a coefficient's size taken as at least 86 μV/K and at most 500."]}, "run_times": {"this_property": ["r²SCAN+SOC single point with band energies, 7 runs (46 atoms, 24 k-points): from 35 s (bands at 6 k-points) to 3.5 min (bands at 28 k-points) on 16 vCPUs, summing to 13 min.", "Gaussian-process model of a hybrid's correction to the bands, 3 runs: 2 to 3 s each on 4 vCPUs, summing to 7 s.", "HSE06+SOC single point with band energies, 5 runs (46 atoms, 12 k-points, bands at 6 k-points, light settings): 24 to 66 min each on 8 vCPUs (Intel Xeon), summing to 3.8 h.", "r²SCAN+SOC single point with band energies, 8 runs (46 atoms, 24 k-points): from 2.0 min to 12 min (both of those: bands at 38 k-points) on 16 vCPUs (Intel Xeon), summing to 50 min.", "BoltzTraP2, band interpolation and Boltzmann transport, 3 runs (46 atoms, 48 bands): from 34 s (194 irreducible k-points) to 53 s (375 irreducible k-points) on 4 vCPUs (AMD EPYC), summing to 2.2 min.", "Together these used 47 vCPU-hours."]}}